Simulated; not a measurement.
{"formula": "Al3InC3", "space_group": "R-3m", "property": "random alloy", "of": {"alloy": "(Al1-xInx)4C3", "x": 0.25}, "method": {"name": "r²SCAN on a special quasirandom cell of 126 atoms, at 0 K and without the entropy of mixing; the gap is HSE06's without spin–orbit coupling, self-consistent on one k-point, plus what a dense mesh adds in the end members, and with degenerate band edges averaged", "program": "The DFT code, and icet 4.0 for the arrangement", "known_error": "In our tests on 150 semiconductors to which it gave 1 to 4 eV, HSE06 missed the measured gap by 0.3 eV on average, and was up to about 1 eV too narrow in ionic ones."}, "notes": ["The distances are means over each shared site's 4 nearest atoms.", "In is spread evenly over 2 kinds of site, though real atoms may prefer one.", "Coordinates of k are in the reciprocal axes of the conventional cell."], "values": {"band_gap_eV": 1.93, "band_gap_with_spin_orbit_eV": 1.93, "gap_type": "indirect", "valence_top_at": "Γ", "conduction_bottom_at": "zone-boundary point k = (0, 0.5, 1)", "least_direct_gap_eV": 2.48, "gaps_to_the_conduction_edge_at_other_points_eV": {"zone-boundary point k = (0.5, 0, 0.5)": 1.96}, "bowing_at_this_x_eV": null, "end_members_gaps_in_this_structure_eV": {"Al4C3": 2.15}, "mixing_energy_meV_per_atom": 73.2, "interaction_parameter_eV_per_shared_site": 0.683, "formation_energy_eV_per_atom": 0.13, "density_g_per_cm3": 4.31, "volume_Å3_per_atom": 12.76, "volume_above_vegards_law_percent": 0.4, "mean_nearest_neighbour_distances_Å": {"Al–C": 2.09, "In–C": 2.27}}, "structure": {"cell": {"a": 3.441, "c": 26.13}, "sites": [[{"Al": 0.75, "In": 0.25}, "6c", 0, 0, 0.1289], [{"Al": 0.75, "In": 0.25}, "6c", 0, 0, 0.2936], ["C", "3a", 0, 0, 0], ["C", "6c", 0, 0, 0.2174]], "relaxed_in": "r²SCAN", "starting_structure": "one between the relaxed Al4C3 and In4C3, both begun in the structure of Al4C3, which is a measured one from the Crystallography Open Database"}, "ground_state": {"method": "r²SCAN", "program": "dft", "energy_above_hull_meV_per_atom": 295}, "notes_on_the_results": {"notes": ["The bowing has no value, since In4C3 has no gap in this structure.", "Among measured and predicted phases the hull is of Al4C3 (R-3m), In and C, and lies 222 meV per atom below the end members in this structure, from which the mixing energy is taken.", "The structure is the supercell's average, in Al4C3's symmetry, and the atoms lie up to 0.33 Å from its sites. A learned potential took the relaxation's first steps, and DFT finished it.", "The formation energy is relative to tetragonal In, fcc Al and graphite."]}, "run_times": {"this_property": ["r²SCAN single point, 2 runs (7 atoms): 3 s (121 k-points, spin-polarised) and 3 s (578 k-points) on 4 vCPUs (AMD EPYC).", "r²SCAN relaxation (7 atoms, 121 k-points, 5 steps): 3 s on 4 vCPUs (AMD EPYC).", "r²SCAN single point with band energies, 2 runs (7 atoms, 121 k-points): 3 s (bands at 95 k-points) and 9 s (bands at 22 k-points) on 4 vCPUs.", "The learned potential PET-MAD, first guess at the structure, which DFT may not use (7 atoms): 16 s on 4 vCPUs (AMD EPYC).", "r²SCAN single point, 6 runs (7 atoms): from 5 s (338 k-points, light settings) to 12 s (784 k-points) on 4 vCPUs (AMD EPYC), summing to 47 s.", "r²SCAN relaxation, 2 runs (5 steps): 7 s (7 atoms, 432 k-points) and 66 s (126 atoms, 2×2×2 k-mesh) on 16 vCPUs (AMD EPYC).", "r²SCAN single point with band energies, 3 runs (7 atoms): from 4 s (18 k-points, bands at 4 k-points) to 15 s (432 k-points, bands at 208 k-points) on 4 vCPUs (AMD EPYC), summing to 28 s.", "r²SCAN single point with band energies, 2 runs: 9 s (7 atoms, 432 k-points, bands at 713 k-points) and 23 s (126 atoms, 1 k-point, bands at 8 k-points) on 16 vCPUs (AMD EPYC).", "The learned potential PET-MAD, relaxations of the shaken end members, with the choice of their supercell (126 atoms): 67 s on 4 vCPUs (AMD EPYC).", "HSE06 single point with band energies, 3 runs (7 atoms, bands at 4 k-points): from 9 s (121 k-points) to 22 s (128 k-points) on 16 vCPUs (AMD EPYC), summing to 41 s.", "icet and the learned potential PET-MAD, search for a special quasirandom structure, and its relaxation to start DFT from (126 atoms): 44 s on 4 vCPUs (Intel Xeon).", "r²SCAN+SOC single point with band energies (7 atoms, 18 k-points, bands at 4 k-points): 6 s on 4 vCPUs (AMD EPYC).", "r²SCAN+SOC single point with band energies (126 atoms, 1 k-point, bands at 2 k-points): 55 s on 16 vCPUs (AMD EPYC).", "HSE06 single point with unfolded bands (126 atoms, 1 k-point, bands at 4 k-points): 17 min on 16 vCPUs (AMD EPYC).", "Together these used 5.8 vCPU-hours.", "Its runs, timed or not, include those on its pure end members."]}}